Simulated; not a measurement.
{"stack_from_the_bottom_up": "WSi2(110) | about 15 O atoms per nm² | WSi2(110)", "subject": "The electrical resistance and the adhesion of a join that holds foreign atoms, such as an etch, a precursor or the air leaves, as at the floor of a via in a chip's wiring.", "series": ["Conductors on both sides of about 15 O atoms per nm² (what changes is the conductor)", "O between two crystals of WSi2(110) (what changes is its amount)"], "method": {"structure": "Plane-wave PAW r²SCAN in our DFT code, at 0 K, with a smooth cutoff centred on 540 eV and no spin–orbit coupling. The slab has 140 atoms and 71 Å², with vacuum beyond it and a dipole correction. Its crystals share one plane lattice, at which each bulk was relaxed along the normal. Each lead's outer planes keep that bulk's spacing, and the upper ones move as one block. The rest was relaxed with 12 k-points in the plane and 0.2 eV of Gaussian smearing, without spin.", "search": "The learned potentials PET-MAD-XS and PET-MAD proposed forms, in 4,095 relaxations and short anneals. Those varied each crystal's translation and twin, the foreign atoms' places, those of a compound's unlike atoms, and the number of each lead's atoms at its face (by whole formula units), which come from or go to its bulk. The first, independent searches ended 0.17, 0.27, 0.39 and 0.69 J/m² over PET-MAD's lowest, and others went on from their forms, so a lower one may well exist. r²SCAN relaxed 12 forms, and the lowest that kept both leads' crystals whole is given. The faces, their orientation and the repeat were chosen, and the foreign atoms were kept at the join and from forming a gas's molecules, so their loss wasn't tried.", "resistance": "Landauer transmission at zero bias between two semi-infinite perfect crystals, from plane-wave PAW DFT in our DFT code, in r²SCAN, PBEsol, LAK (the meta-GGA of Lebeda, Aschebrock and Kümmel) and PBEsol+SOC (with spin–orbit coupling), all on one structure. The junction's potential comes from a slab of 260 atoms, with about 15 Å or more of each crystal, k-points that span 38 Å or more, a Gaussian smearing of 0.1 eV and no search for lower electronic states. Each crystal's potential comes from a bulk run of its own. The plane waves fade out smoothly around 540 eV in r²SCAN, 510 eV in PBEsol, 570 eV in LAK and 510 eV in PBEsol+SOC. The conductance per area, G, is averaged over the electrons' energies at 300 K, with the atoms at rest, and is summed over 74 inequivalent k-points in r²SCAN, on a fixed mesh of 12×12. With G₁ and G₂ the perfect crystals' ballistic conductances, the specific resistance is 1/G − (1/G₁ + 1/G₂)/2, a formula that takes the arriving electrons' directions to be randomised. 1 fΩ m² is 10⁻¹⁵ Ω m².", "adhesion": "The work of separation is the least that was found for a cut at the join, with the foreign atoms free to take any place on either face, so a fast crack may need more. The leads' atoms only relax after each such move, though that can rebuild a face. None comes from or goes to the bulk on parting, so the faces keep any vacancies of the join. The potentials relaxed 1,355 partings, and r²SCAN their best 4. Those came from two independent searches, whose works differed by 0.07 J/m² (3.7%). They tried other places for the foreign atoms only in cuts that ran among them or within about a plane of the nearest, though then from any depth, and only relaxed the other cuts. Each half keeps the stack's plane lattice, and was shaken and relaxed by r²SCAN, with no other search for reconstructions. The energies are single points with 28 k-points and 0.15 eV of smearing, extrapolated to none, each with a search for lower electronic states, which tries other magnetic orders in r²SCAN only. PBEsol and RPBE use r²SCAN's structures, scaled evenly to their own mean volume of the two leads."}, "checks_and_errors": {"resistance": "This method missed its lab check. On sharp joins of 27 pairs of elemental metals, the main method differed from the resistances measured in cold, mostly sputtered multilayers by a factor of 1.8 on average, with 16 too high, and several off by over threefold. A magnet counted by a quarter of the sum of its two spins' resistances. Without the 4 pairs that mix most in those samples the mean factor was 1.6. Where two pairs' measurements differ by over 75%, it ordered them rightly 83% of the time. Through a layer of h-BN it was many orders of magnitude under the one measurement, whose transferred sheet may not have been in clean contact. We found no usable measurement for a conducting liner, a residue or a compound's join. As a second code, SIESTA with TBtrans repeated 88 of our smaller junctions in PBEsol, on the same structures and by the same formula. Of those, 53 had a liner or residue, and 81 were drawn at random. It gave no result on 2 more. It hadn't finished 2 more. Our DFT code's whole resistance differed from SIESTA's by a median 1.9%, and by at most 17%.", "adhesion": "Works of adhesion missed our lab check, on 12 similar pairs, nearly all with Cu. Clean cells at 0 K differed from the measurements, most of which were made hot, by 99% of their size on average (10 too high).", "our_tests_of_these_stacks": "In 12 stacks, longer leads with refined k-points moved the resistance by under 4%, but by 9% through graphene. In eight, denser k-points moved the work by under 1%. The structure is far less sure. Nearly tied forms have differed twofold in resistance. In ten such joins a repeat of 1.6 to 2 times the area, with nearly the same amount, changed the resistance by a median 11% and by up to 33%. It changed the work by a median 11% and by up to 43%, except that the weakest join's doubled. Those changes include any misses of the searches. In 12 drawn at random, a search of twice the effort from another seed ended over 0.01 J/m² lower twice and higher twice, by up to 0.09 J/m² (about 4% of a typical work). ", "limits": "A join with foreign atoms is in the lowest form that was found with the conductors' faces free to rearrange, and not as a process would leave it. Leads of one conductor are aligned or twinned, so their clean join has no ordinary grain boundary and little or no resistance, whereas two conductors' has its own. The repeat is too small for wide islands. Semilocal functionals can make an oxide or a halide conduct too well."}, "layers_in_r²SCAN": {"lower WSi2": {"crystal": "C11b", "surface_cells": 4, "principal_strains_in_the_plane_percent": [0.0, 0.0], "strain_along_the_normal_percent": 0.0}, "O": {"atoms": {"O": 11}, "atoms_per_nm2": 15.5, "range_of_their_heights_A": 0.96}, "upper WSi2": {"crystal": "C11b", "surface_cells": 4, "principal_strains_in_the_plane_percent": [0.0, 0.0], "strain_along_the_normal_percent": 0.0, "least_angle_between_its_closest_rows_and_those_of_the_crystal_below_deg": 0}, "the_conductor's_atoms_at_the_join_beyond_two_perfect_faces": 9}, "resistance": {"by_method": {"r²SCAN": {"specific_resistance_fOhm_m2": 93.5, "conductance_per_fOhm_m2": 0.00988, "perfect_crystal's_ballistic_conductance_per_fOhm_m2": 0.129, "percent_of_channels_reflected": 92.3, "change_in_the_resistance_on_every_other_k_point_percent": -3.2}, "PBEsol": {"specific_resistance_fOhm_m2": 68.1, "conductance_per_fOhm_m2": 0.01326, "perfect_crystal's_ballistic_conductance_per_fOhm_m2": 0.138, "percent_of_channels_reflected": 90.4, "change_in_the_resistance_on_every_other_k_point_percent": 5.2}, "LAK": {"specific_resistance_fOhm_m2": 98.5, "conductance_per_fOhm_m2": 0.009392, "perfect_crystal's_ballistic_conductance_per_fOhm_m2": 0.125, "percent_of_channels_reflected": 92.5, "change_in_the_resistance_on_every_other_k_point_percent": -3.4}, "PBEsol+SOC": {"specific_resistance_fOhm_m2": 60.6, "conductance_per_fOhm_m2": 0.01468, "perfect_crystal's_ballistic_conductance_per_fOhm_m2": 0.133, "percent_of_channels_reflected": 89.0, "change_in_the_resistance_on_every_other_k_point_percent": 12.6}}, "range_across_methods_as_percent_of_their_mean": 47.2, "what_it_adds_to_a_via_of_10_by_10_nm_in_r²SCAN_ohm": 935}, "adhesion": {"the weakest cut": {"work_of_separation_J_m2": {"r²SCAN": 1.75, "PBEsol": 1.88, "RPBE": 1.08}, "O_atoms_on_each_half": {"lower": 0, "upper": 11}, "outer_layers_of_each_relaxed_half_ending_at_its_face": {"lower": "7 Si + 5 W / 1 Si", "upper": "11 O + 7 Si + 1 W (over 2.7 Å)"}, "work_functions_of_the_parted_faces_in_r²SCAN_eV": {"lower half": 4.7, "upper half": 5.33}}}, "the_last_work_in_two_codes_by_r²SCAN_on_the_relaxation's_k_points_J_m2": {"VASP": 1.76, "our DFT code": 1.75}, "other_low_forms": [{"r²SCAN_energy_over_the_given_form_J_m2": 0.023, "r²SCAN_specific_resistance_fOhm_m2": 334, "spin": "Unlike the given form's, its transmission has moments of up to 0.8 μB.", "doubts": ["Some of these results are doubtful; see the notes after them."], "notes_on_the_results": {"doubts": ["In r²SCAN: a crystal has few channels. "]}}, {"r²SCAN_energy_over_the_given_form_J_m2": 0.041, "r²SCAN_specific_resistance_fOhm_m2": 351, "spin": "Unlike the given form's, its transmission has moments of up to 0.6 μB.", "doubts": ["Some of these results are doubtful; see the notes after them."], "notes_on_the_results": {"doubts": ["In r²SCAN: a crystal has few channels. "]}}], "with_copper_for_comparison": {"Cu(111) | about 15 O atoms per nm² | Cu(111)": {"specific_resistance_fOhm_m2": {"r²SCAN": 2.24, "PBEsol": 2.09, "LAK": 2.35}, "work_of_separation_J_m2": {"r²SCAN": 0.81, "PBEsol": 0.86}, "notes": ["On parting, 12 Cu of the leads moved by over 1 Å (up to 3.9), and the work includes whatever that rebuilding gains."]}}, "bonds_and_charges_in_r²SCAN": {"O": {"its_atoms": {"O": {"atoms": 11, "mean_bader_charge_e": -1.65}}, "their_neighbours": {"O-O": {"shortest_A": 2.33}, "O-Si": {"shortest_A": 1.62, "within_2.12_A": {"for_each_atom": 2.0, "mean_A": 1.69}}, "O-W": {"shortest_A": 1.97, "within_2.53_A": {"for_each_atom": 0.5, "mean_A": 2.15}}}, "the_leads'_atoms_that_it_touches_beyond_that_range": {"Si": {"atoms": 8, "mean_bader_charge_e": 1.99}, "W": {"atoms": 3, "mean_bader_charge_e": 0.78}}}, "the leads' deeper relaxed planes": {"lower WSi2": {"Si": {"atoms": 16, "mean_bader_charge_e": -0.06}, "W": {"atoms": 8, "mean_bader_charge_e": 0.1}}, "upper WSi2": {"W": {"atoms": 8, "mean_bader_charge_e": 0.11}, "Si": {"atoms": 16, "mean_bader_charge_e": -0.06}}}, "net_bader_charge_e_per_nm2": {"O": -25.6}}, "notes": ["From the bottom up, the repeat's layers of atoms around the O are 7 Si + 4 W / 1 W / 11 O + 8 Si + 1 W (over 1.8 Å) / 1 W / 7 Si + 4 W, with 0.8, 2.4, 2.5 and 0.6 Å between their mean heights. The plane there that the fewest bonds between the leads' atoms cross has 14% as many as in the lower crystal, counting a bond as fading from 2.69 to 3.0 Å.", "On parting, 7 Si of the leads moved by over 1 Å (up to 2.5), and the work includes whatever that rebuilding gains.", "In r²SCAN, PBEsol, LAK and PBEsol+SOC: a crystal has few channels. ", "In PBEsol+SOC: the sum over k-points may be over 5% off."], "structure": {"about": "The relaxed slab. Its first 24 atoms and its next 24 are perfect crystal, which the lower and the upper lead continue.", "cell_A": [[9.0292, 0.0, 0.0], [4.4599, 7.8509, 0.0], [0.0, 0.0, 39.0]], "atoms_A": [["Si", 2.258, 1.314, 8.771], ["Si", 9.003, 5.24, 8.771], ["Si", 6.773, 1.314, 8.771], ["Si", 4.488, 5.24, 8.771], ["Si", 9.001, 2.611, 8.771], ["Si", 6.716, 6.536, 8.771], ["Si", 4.486, 2.611, 8.771], ["Si", 11.231, 6.536, 8.771], ["W", 0.0, 0.0, 8.771], ["W", 6.745, 3.925, 8.771], ["W", 4.515, 0.0, 8.771], ["W", 2.23, 3.925, 8.771], ["Si", 7.861, 7.203, 6.5], ["Si", 10.145, 3.277, 6.5], ["Si", 12.375, 7.203, 6.5], ["Si", 5.631, 3.277, 6.5], ["Si", 1.114, 0.648, 6.5], ["Si", 7.858, 4.574, 6.5], ["Si", 5.629, 0.648, 6.5], ["Si", 3.344, 4.574, 6.5], ["W", 5.602, 5.888, 6.5], ["W", 7.887, 1.963, 6.5], ["W", 10.117, 5.888, 6.5], ["W", 3.372, 1.963, 6.5], ["W", 6.672, 1.322, 28.666], ["W", 4.387, 5.247, 28.666], ["W", 2.157, 1.322, 28.666], ["W", 8.902, 5.247, 28.666], ["Si", 6.643, 3.933, 28.666], ["Si", 8.928, 0.008, 28.666], ["Si", 11.158, 3.933, 28.666], ["Si", 4.413, 0.008, 28.666], ["Si", 8.93, 2.636, 28.666], ["Si", 6.645, 6.562, 28.666], ["Si", 4.415, 2.636, 28.666], ["Si", 11.16, 6.562, 28.666], ["W", 5.529, 3.285, 30.936], ["W", 12.274, 7.21, 30.936], ["W", 10.044, 3.285, 30.936], ["W", 7.759, 7.21, 30.936], ["Si", 5.501, 5.896, 30.936], ["Si", 7.786, 1.97, 30.936], ["Si", 10.015, 5.896, 30.936], ["Si", 3.271, 1.97, 30.936], ["Si", 7.788, 4.599, 30.936], ["Si", 1.043, 0.674, 30.936], ["Si", 3.273, 4.599, 30.936], ["Si", 5.558, 0.674, 30.936], ["Si", 7.871, 7.277, 15.552], ["Si", 10.173, 3.286, 15.638], ["Si", 7.85, 4.549, 15.561], ["Si", 5.977, 3.663, 19.379], ["Si", 1.09, 0.645, 15.614], ["Si", 11.6, 7.704, 19.465], ["Si", 5.636, 0.69, 15.591], ["Si", 3.33, 4.58, 15.571], ["W", 5.596, 5.885, 15.547], ["W", 7.889, 1.91, 15.524], ["W", 10.113, 5.922, 15.543], ["W", 3.375, 1.994, 15.487], ["Si", 9.004, 5.24, 13.308], ["Si", 2.243, 1.31, 13.316], ["Si", 4.473, 5.243, 13.304], ["Si", 6.768, 1.292, 13.316], ["Si", 6.723, 6.539, 13.325], ["Si", 9.014, 2.615, 13.33], ["Si", 11.272, 6.566, 13.384], ["Si", 4.504, 2.62, 13.325], ["W", 6.757, 3.927, 13.286], ["W", 0.008, -0.007, 13.301], ["W", 2.228, 3.934, 13.282], ["W", 4.521, 0.0, 13.277], ["Si", 10.141, 3.274, 11.04], ["Si", 7.856, 7.203, 11.041], ["Si", 5.627, 3.274, 11.038], ["Si", 12.371, 7.201, 11.051], ["Si", 7.864, 4.575, 11.043], ["Si", 1.114, 0.649, 11.057], ["Si", 3.344, 4.58, 11.047], ["Si", 5.635, 0.649, 11.044], ["W", 7.887, 1.961, 11.025], ["W", 5.603, 5.888, 11.025], ["W", 3.373, 1.966, 11.02], ["W", 10.117, 5.889, 11.022], ["W", 5.585, 3.287, 21.882], ["W", 12.234, 7.248, 21.85], ["W", 10.029, 3.262, 21.913], ["W", 7.747, 7.238, 22.001], ["Si", 5.586, 5.897, 21.747], ["Si", 5.649, 3.259, 15.614], ["Si", 3.259, 4.611, 21.802], ["Si", 3.258, 1.98, 21.867], ["Si", 7.825, 4.622, 21.874], ["Si", 1.022, 0.698, 21.905], ["Si", 8.215, 2.48, 17.917], ["Si", 5.528, 0.715, 21.881], ["W", 4.378, 5.247, 24.112], ["W", 6.682, 1.321, 24.135], ["W", 8.907, 5.241, 24.171], ["W", 2.153, 1.332, 24.161], ["Si", 8.93, 0.013, 24.122], ["Si", 6.657, 3.93, 24.086], ["Si", 4.436, 0.019, 24.151], ["Si", 11.156, 3.938, 24.127], ["Si", 6.623, 6.55, 24.132], ["Si", 8.879, 2.61, 24.084], ["Si", 11.153, 6.558, 24.083], ["Si", 4.403, 2.639, 24.117], ["W", 12.273, 7.207, 26.408], ["W", 5.528, 3.286, 26.404], ["W", 7.756, 7.212, 26.419], ["W", 10.043, 3.283, 26.418], ["Si", 7.788, 1.974, 26.39], ["Si", 5.501, 5.894, 26.393], ["Si", 3.275, 1.975, 26.403], ["Si", 10.022, 5.899, 26.396], ["Si", 1.035, 0.674, 26.395], ["Si", 7.783, 4.594, 26.389], ["Si", 5.561, 0.674, 26.39], ["Si", 3.269, 4.599, 26.383], ["O", 5.246, 2.668, 18.287], ["O", 10.106, 7.7, 18.767], ["W", 4.331, 5.47, 19.635], ["O", 7.771, 1.409, 19.215], ["O", 7.841, 6.554, 18.388], ["Si", 3.651, 2.407, 17.959], ["O", 7.465, 3.792, 18.645], ["Si", 10.459, 3.732, 19.462], ["O", 9.958, 5.243, 19.105], ["Si", 6.202, 6.044, 17.912], ["W", 12.356, 7.142, 16.32], ["O", 9.796, 2.774, 18.284], ["O", 3.043, 3.831, 18.842], ["O", 5.718, 7.246, 19.055], ["Si", 9.958, 5.905, 21.822], ["Si", 7.271, 7.678, 19.664], ["Si", 9.538, 6.335, 17.97], ["W", 7.791, 1.994, 21.23], ["O", 12.394, 6.794, 18.255], ["O", 3.113, 1.277, 19.014]]}, "run_times": ["r²SCAN relaxation of a bulk crystal, in our DFT code (3 atoms): 33 s on 16 vCPUs (Intel Xeon).", "r²SCAN relaxation of the bulk crystals on their common plane lattice, in our DFT code (3 atoms): 32 s on 16 vCPUs (Intel Xeon 6975P-C).", "search for the stack's forms with the learned potentials PET-MAD-XS and PET-MAD, 13 runs (128 to 140 atoms): 1,362 to 7,913 s each on 16 vCPUs (AMD EPYC, Intel Xeon).", "r²SCAN relaxation of the stack, in our DFT code, 9 runs (140 atoms): 254 to 1,230 s each on 32 vCPUs (AMD EPYC, AMD EPYC 9755, Intel Xeon).", "r²SCAN single point of a strained bulk crystal, in our DFT code (3 atoms): 40 s on 16 vCPUs (Intel Xeon).", "r²SCAN relaxation of the stack, in our DFT code, 2 runs (137 atoms): 564 to 1,923 s each on 16 vCPUs (AMD EPYC, AMD EPYC 9755).", "r²SCAN relaxation of the stack, in our DFT code, 3 runs (140 atoms): 40 to 53 s each on one H100.", "r²SCAN single point, in our DFT code, 5 runs (140 atoms): 51 to 103 s each on one H100.", "search for the weakest cut with the learned potentials PET-MAD-XS and PET-MAD, 2 runs (140 atoms): 634 to 1,464 s each on 16 vCPUs (AMD EPYC).", "r²SCAN relaxation of one of the parted halves, in our DFT code, 8 runs (61 to 79 atoms): 68 to 248 s each on 16 vCPUs (AMD EPYC, Intel Xeon).", "r²SCAN single point, in our DFT code, 2 runs (61 to 79 atoms): 690 to 844 s each on 16 vCPUs (AMD EPYC, Intel Xeon).", "PBEsol relaxation of a bulk crystal, in our DFT code (3 atoms): 25 s on 16 vCPUs (Intel Xeon 6975P-C).", "PBEsol single point, in our DFT code, 2 runs (61 to 79 atoms): 228 to 348 s each on 16 vCPUs (AMD EPYC).", "RPBE relaxation of a bulk crystal, in our DFT code (3 atoms): 28 s on 16 vCPUs (Intel Xeon 6975P-C).", "RPBE single point, in our DFT code, 2 runs (61 to 79 atoms): 740 to 805 s each on 16 vCPUs (Intel Xeon).", "PBEsol single point, in our DFT code (140 atoms): 532 s on 32 vCPUs (Intel Xeon).", "RPBE single point, in our DFT code (140 atoms): 464 s on 32 vCPUs (AMD EPYC).", "r²SCAN transmission in our DFT code, 5 runs (260 atoms): 127 to 2,458 s each on one H100.", "PBEsol transmission in our DFT code (260 atoms): 104 s on one H100.", "LAK transmission in our DFT code (260 atoms): 112 s on one H100.", "PBEsol+SOC transmission in our DFT code (260 atoms): 987 s on one H100.", "transmission in our DFT code, with no result as it passed its time limit: 7,204 s on one H100.", "PBEsol+SOC transmission in our DFT code, in which at least one calculation stopped for want of memory: 207 s on 32 vCPUs (Intel Xeon)."]}